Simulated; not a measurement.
{"formula": "Zr2CdIn", "space_group": "Cmmm", "property": "optical response and colour of a metal", "method": {"name": "r²SCAN", "program": "dft", "known_error": "In our tests on 21 metals, its reflectance near 633 nm missed the measured one by 4 percentage points in the median, but by 19 to 28 in copper, TiN and AuAl₂, and in an earlier test by 38 in VN."}, "notes": ["The spectrum is that of independent particles, without local fields or spin–orbit coupling. The free electrons' damping isn't calculated, but taken as 0.1 eV. The transitions between bands are smeared by 0.1 eV, and their lifetimes, which would smooth peaks and dips, are left out.", "A reflectance is a flat surface's at normal incidence, and the colour is that of its mirror reflection in daylight. They and ε are means over polarisations. The film is free-standing and has that mean ε, and the sunlight is AM1.5G. The sphere is far smaller than the wavelength, and a value for a range is a mean over photon energy.", "The lowest plasmon is taken as the first energy at which ε₁ rises through zero with an ε₂ under 2, or under 5 if that zero is sharp. The strongest peak of energy loss can lie far higher. Over 8 eV ε₁ often grazes zero, so the plasmon can be many eV wide, and another zero could have counted. Its energy hasn't been tested against measurement."], "values": {"unscreened_plasma_energy_of_free_electrons_eV": 4.27, "least_unscreened_plasma_energy_over_polarisations_eV": 3.24, "polarisation_of_plasmon_and_onset": "along c", "lowest_plasmon_eV": 13.63, "interband_onset_eV": null, "reflectance_percent": {"450 nm": 44, "550 nm": 45, "633 nm": 45, "650 nm": 45}, "permittivity_at_633_nm": {"ε1": 2.3, "ε2": 14}, "interband_ε2": {"0.5 eV": 60, "0.75 eV": 29, "1 eV": 22, "1.25 eV": 19, "1.5 eV": 16, "2 eV": 14, "3 eV": 14, "5 eV": 9.5}, "colour_CIELAB": {"L*": 73, "a*": 0, "b*": 1, "C*": 1}, "sunlight_absorbed_by_an_opaque_piece_percent": 46, "daylight_through_a_10_nm_film_percent": 31, "width_of_hyperbolic_range_eV": 0.0, "absorption_of_a_small_sphere_in_water_um2_per_um3": {"400 to 700 nm": 16, "700 to 1350 nm": 7.6}, "mean_interband_ε2_from_800_to_2500_nm": 26}, "structure": {"cell": {"a": 6.284, "b": 8.736, "c": 3.154}, "sites": [["Zr", "4e", 0.25, 0.25, 0], ["Cd", "2c", 0.5, 0, 0.5], ["In", "2d", 0, 0, 0.5]], "relaxed_in": "r²SCAN", "starting_structure": "a calculated one from the Alexandria database"}, "ground_state": {"method": "r²SCAN", "program": "dft", "energy_above_hull_meV_per_atom": 0, "magnetic_order": "none"}, "notes_on_the_results": {"notes": ["The free electrons' plasma energy is 4.27 eV (4.6 along a, 3.2 along b and 4.8 along c). The plasmon is given for light polarised along c, where the crystal conducts best. That polarisation's ε₁ first rises through zero at 1.78 eV, but with an ε₂ of 13 that is too damped to count as a plasmon. The lowest zero that is sharp, or has little loss, is the plasmon at 13.63 eV.", "For light polarised along c, the ε₂ of the transitions between bands is already over 1 at 0.3 eV, the lowest energy that is looked at, so no onset is given. A clear window, in which it stays under 1 just above the plasmon, is looked for only where the plasmon lies under 5 eV.", "At 633 nm, depending on the polarisation, it reflects 44% along a, 47% along b and 44% along c, a contrast of 4 points by the unrounded values.", "The absorption of a small sphere of it in water has no strong, clear peak between 0.5 and 5 eV, but rises to 49 μm² per μm³ by 5 eV. The sphere's plasmon needs ε₁ near −3.5 and a small ε₂.", "From 4.18 eV to 6.21 eV, ε₁ is negative for one polarisation and positive for another, and that is the widest of several such stretches. But to count as hyperbolic it has to be larger in size than ε₂ in both, and no such range is 0.05 eV wide. Within that stretch it comes nearest at 5.28 eV, where ε is −2.8 + 9.6i along a, 2.4 + 8.2i along b and −1.0 + 9.6i along c."]}, "run_times": {"this_property": ["r²SCAN single point with independent-particle optics (4 atoms, 704 k-points, 176-point k-mesh for the optics, 65 bands, k·p interpolation between the k-points): 19 s on 4 vCPUs (AMD EPYC)."]}}